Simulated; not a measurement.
{"formula": "C2H8I3NSn", "space_group": "Pna2_1", "property": "band gap", "method": {"name": "HSE06, without phonons or spin–orbit coupling, but for the values that name the coupling", "program": "dft", "known_error": "In our tests on 150 semiconductors to which it gave 1 to 4 eV, HSE06 missed the measured gap by 0.3 eV on average, and was up to about 1 eV too narrow in ionic ones."}, "notes": ["The change that spin–orbit coupling makes to the gap is from HSE06 made self-consistent with it.", "HSE06's band edges weren't searched for again with the coupling, so its gap with that may really be narrower.", "If this is a halide perovskite, its gap with the coupling is far too narrow: in our tests by 0.5 eV with germanium, and in static cubic cells by 1.1 to 2.1 with tin and 1.5 with lead."], "caution": "The crystal's structure or ground state is in some doubt; see the notes after the results.", "values": {"band_gap_eV": 3.25, "gap_type": "direct", "valence_top_at": "Γ", "conduction_bottom_at": "Γ", "least_direct_gap_eV": 3.25, "band_gap_with_spin_orbit_eV": 3.16, "least_direct_gap_with_spin_orbit_eV": 3.16}, "structure": {"cell": {"a": 14.314, "b": 8.693, "c": 8.151}, "sites": [["N", "4a", 0.185, 0.0733, 0], ["H", "4a", 0.0621, 0.9463, 0.0379], ["H", "4a", 0.1081, 0.079, 0.7808], ["H", "4a", 0.1581, 0.1769, 0.0385], ["H", "4a", 0.2077, 0.955, 0.7789], ["H", "4a", 0.1376, 0.9595, 0.2122], ["H", "4a", 0.1678, 0.8371, 0.0434], ["H", "4a", 0.2226, 0.1591, 0.7675], ["H", "4a", 0.2538, 0.0735, 0.0366], ["Sn", "4a", 0.0032, 0.508, 0.1976], ["C", "4a", 0.1807, 0.0661, 0.8178], ["C", "4a", 0.1343, 0.9442, 0.08], ["I", "4a", 0.0766, 0.7565, 0.5061], ["I", "4a", 0.1083, 0.2806, 0.4077], ["I", "4a", 0.1702, 0.4941, 0.9122]], "relaxed_in": "r²SCAN+rVV10", "starting_structure": "a measured one from the Crystallography Open Database"}, "ground_state": {"method": "r²SCAN+rVV10", "program": "dft", "energy_above_hull_meV_per_atom": 51, "band_gap_eV": 2.91, "band_gap_with_spin_orbit_eV": 2.78, "magnetic_order": "none"}, "notes_on_the_results": {"notes": ["The remaining notes are on the crystal's structure and ground state.", "The crystal's relaxation moved far from the starting structure.", "The ground state's band edges weren't searched for again with spin–orbit coupling, so its gap with that may be too wide."]}, "run_times": {"this_property": ["HSE06 single point with band energies (60 atoms, 4 k-points, bands at 8 k-points): 37 s on 32 vCPUs (AMD EPYC).", "HSE06 single point (60 atoms, 4 k-points): 26 s on 32 vCPUs (AMD EPYC).", "HSE06+SOC single point (60 atoms, 4 k-points): 1.9 min on 32 vCPUs (AMD EPYC).", "Together these used 95 vCPU-minutes."]}}